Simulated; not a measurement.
{"fragment": "CO2", "formula": "CO2", "face": "Mo₅Si₃(110)", "about": "Part of a network of reactions for the thermal atomic layer deposition of Mo5Si3 on itself. The slab was cut from the crystal at rev-vdW-DF2's lattice (a = 9.661, c = 4.905 Å), and is 6.8 Å thick, with its lowest 39% of atoms held and Si outermost. In rev-vdW-DF2 it had the lowest surface energy of 18 endings of 3 low-index faces that aren't polar, each in its smallest cell, at chemical potentials midway between those of the film's equilibria with its two neighbouring solids. In rev-vdW-DF2's tests of this slab with Cl, CO and an adatom, a finer k-mesh than the energies' moved an energy of adsorption by up to 0.01 eV (0.7%), a wider cell (where the site was the same) by 0.010 eV (0.5%), and more held layers by 0.11 eV (5.8%), where the percentages are of those energies' mean size.", "method": "Plane-wave PAW DFT. rev-vdW-DF2 made the structures and vibrations, from starts that learned potentials proposed, and r²SCAN+rVV10, optB88-vdW and RPBE are single points on those structures. optB88-vdW is close kin to rev-vdW-DF2, so their agreement shows little, and RPBE has no dispersion, so it binds large fragments too weakly. A star marks what is adsorbed. Each fragment is alone in its cell on a clean face, where a film that grows is crowded and rough. Energies are electronic, with no zero-point energy unless they say so. The slab is Mo30Si24, with its lowest 21 atoms held, in a cell of 1.01 nm² by 22.5 Å, with a dipole correction. Its k-mesh is 2×2 shifted for structures and 3×3 for energies, which are extrapolated from a Gaussian smearing of 0.2 eV. Each energy had a search for lower electronic states. rev-vdW-DF2's also tested for a magnet, and the other methods have spin only where it found one. Free molecules and solids were relaxed in rev-vdW-DF2 too, in cells and meshes of their own, and each method has one cutoff for them and the slab. Atoms count as bonded within 1.22 times the sum of their covalent radii plus 0.1 Å, and hollows of different stacking aren't told apart. Wavenumbers are with the slab held still, so by the reduced mass the stretch of a bond to one of its atoms is too low, by up to about half where that atom is much the lighter.", "search": "The learned potential PET-MAD relaxed 112 starts, which were made by docking it at random sites. It then tried 64 changes to the lowest. Another learned potential relaxed 144 more starts. DFT relaxed 5 of the proposed structures.", "known_errors": ["Against 9 binding energies of H, O and small molecules on Ru, Rh and Ir, derived from measurements, the mean absolute error was 0.33 eV (29% of the mean size) in rev-vdW-DF2, 0.49 (43%) in r²SCAN+rVV10, 0.33 (29%) in optB88-vdW and 0.29 (25%) in RPBE. In rev-vdW-DF2, all of them were too strong. RPBE's error is mostly that of NH₃ and two alkanes, which it binds too weakly or not at all. In rev-vdW-DF2, 7 differences between them of over 0.2 eV (0.61 on average) were 25% off, and 100% had the right sign. So rev-vdW-DF2 missed our pass mark (0.2 eV and 25%, with differences under 50% off and 85% right in sign). Trends between faces are barely tested. No measured case had a halogen, a precursor or a large ligand, or was on Mo or a compound.", "A random 75 early fragments were searched again, about three times as hard and from another seed. In rev-vdW-DF2 that found a state over 0.1 eV lower (3% of a mean formation energy) in 6 of them, by at most 0.8 eV. The larger ones among them had had about 50 to 65 starts on PET-MAD, where later ones have 112."], "first_starts_that_became_something_else_on_PET-MAD": {"CO* + O*": 11}, "adsorption_energy_eV": {"reaction": "CO2(g) → CO2*", "rev-vdW-DF2": -0.62, "r²SCAN+rVV10": -0.72, "optB88-vdW": -0.67, "RPBE": 0.21, "range": "0.93 eV, 168% of their mean size (0.10 eV without RPBE)", "signs": "differ, but only by RPBE's"}, "formation_energy_eV": {"reaction": "2 H2O(g) + CH4(g) → CO2* + 4 H2(g)", "rev-vdW-DF2": 1.36, "r²SCAN+rVV10": 1.61, "optB88-vdW": 1.2, "RPBE": 2.23, "range": "1.03 eV, 64% of their mean size (0.41 eV without RPBE)", "signs": "agree"}, "desorption": {"about": "Whole, by detailed balance with an ideal gas, assuming that every collision sticks with no barrier, on 15 sites a nm². It may react sooner. The adsorbate's atoms vibrate harmonically on a rigid slab, with imaginary modes and those under 50 cm⁻¹ raised to that, which understates the entropy of what is loosely bound.", "°C": [200, 300, 400], "rev-vdW-DF2_zero_point_change_on_adsorbing_eV": 0.0, "free_energy_of_adsorption_at_10_Pa_eV": {"rev-vdW-DF2": [0.54, 0.78, 1.02], "r²SCAN+rVV10": [0.44, 0.69, 0.93], "optB88-vdW": [0.5, 0.74, 0.98]}, "log10_rate_constant_per_s": {"rev-vdW-DF2": [9.8, 10.9, 11.7], "r²SCAN+rVV10": [8.8, 10.1, 10.9], "optB88-vdW": [9.4, 10.5, 11.3], "range": [1.0, 0.8, 0.8]}, "unbound_at_this_structure_or_too_weakly_bound_for_a_rate_in": ["RPBE"]}, "in_rev-vdW-DF2": {"bonded": "O to 2 Mo; C to 1 Si", "bonds_to_the_slab_Å": {"O1–Mo(s)": [2.12, 2.12], "C2–Si(s)": [1.95]}, "own_bonds_Å": {"O1–C2": 1.42, "C2–O3": 1.2}, "bader_charge_e": -1.28, "bader_charges_e": {"O1": -1.04, "C2": 0.86, "O3": -1.1}, "work_function_eV": {"clean": 4.92, "with_it": 5.39}, "d_band_centre_of_the_bonded_atoms_when_clean_eV": -0.32, "largest_move_of_a_slab_atom_Å": 0.34, "wavenumbers_cm-1": "56 199 292 320 355 541 651 806 1734", "poses_and_their_eV_above_it_on_the_structures_mesh": [["O to 2 Mo; C to 1 Si", 0.0], ["O to 1 Si; C to 2 Mo; O to 1 Mo", 0.08], ["C to 1 Si; O to 1 Si", 0.17], ["O to 1 Mo (×2); C to 2 Mo", 0.48], ["C to 1 Mo; O to 1 Mo", 0.5]], "structure_Å": "O1 0.00 0.00 0.56; C2 1.02 -0.95 0.86; O3 1.30 -1.21 1.99; Mo(s) 0.59 1.35 -0.96; Mo(s) -1.30 -0.69 -0.96; Si(s) 1.75 -1.62 -0.81"}, "run_times": ["a search for a fragment's poses with the learned potential PET-MAD (57 atoms): 443 s on 16 vCPUs (Intel Xeon).", "relaxations with a learned potential, and not DFT (57 atoms): 18 s on one shared H100.", "rev-vdW-DF2 relaxation of a slab, 6 runs (54 to 57 atoms): 20 to 103 s each on 16 vCPUs (AMD EPYC, Intel Xeon).", "rev-vdW-DF2 single point on a slab, with a search for lower electronic states, 4 runs (54 to 57 atoms): 14 to 215 s each on 16 vCPUs (AMD EPYC, Intel Xeon).", "r²SCAN+rVV10 single point on a slab, with a search for lower electronic states, 2 runs (54 to 57 atoms): 105 to 396 s each on 16 vCPUs (Intel Xeon).", "optB88-vdW single point on a slab, with a search for lower electronic states, 2 runs (54 to 57 atoms): 19 to 26 s each on 16 vCPUs (AMD EPYC).", "RPBE single point on a slab, with a search for lower electronic states, 2 runs (54 to 57 atoms): 16 to 44 s each on 16 vCPUs (AMD EPYC).", "rev-vdW-DF2 force constants of an adsorbate by finite differences in the DFT code (57 atoms): 328 s on 16 vCPUs (Intel Xeon)."]}